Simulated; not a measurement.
{"material": "amorphous Ga₀.₈Sr₀.₂O₁.₄ on GaN", "family": "amorphous insulators on GaN and silicon carbide", "design": {"channel": "GaN", "host": "Ga", "guest": "Sr", "share": 0.2, "nitrogen": 0}, "what": "one periodic stack of amorphous Ga₀.₈Sr₀.₂O₁.₄ and GaN(0001), with two interfaces", "formula": "Ga160Sr10H18N120O79", "method": "Quenched from the melt with the learned potential PET-MAD, and partly relaxed in r²SCAN with the channel's inner planes held. The barriers use this stack's line-up, HSE06 edges for the channel, and dielectric-dependent PBE0 edges for the vibrating glass. The channel is two mirrored halves, whose backs are capped with hydrogen and face each other across a gap.", "check_against_measurements": {"summary": "Barriers for holes were compared with 18 photoemission values from three groups, mostly of simple oxides on GaN. A change of insulator within one group's values was 0.63 eV off, against 1.03 eV for predicting no change, but among the metal oxides alone it was hardly better than predicting no change. Barriers for electrons failed the same check (1.6 eV off, no better than no change), and oxynitrides, the interface's own dipole and the other properties are unchecked.", "properties": {"barrier for holes": {"bar": "missed, with an error in a change of 0.63 eV, where 0.5 was allowed and predicting no change gives 1.03", "least_change_taken_as_resolved": "0.65 eV"}}, "failed": {"barrier for electrons": "an error in a change of 1.63 eV, against a bar of 0.50 and 1.60 for predicting no change"}}, "known_limit": "Against 12 measured cases on GaN and SiC, ten of this method's conduction edges were within about 0.8 eV, as often high as low. MgO's was about 3 eV too low, and that of an oxide of Al and Ti 1.5 eV too high. So a change in the barrier for electrons between insulators was no better than predicting none.", "caveats": ["By our own rule, a cell is partly crystallised if its cations' strongest Bragg peak is over half a perfect crystal's. Glassy ones have 0.15 to 0.4 of it, and some lie between.", "The hybrid's gaps of these glasses can miss those of real films by about 2 eV either way. Silica's is 9.9 eV against a measured 8.9 (Afanas'ev and Stesmans, 2000), and MgO's barriers on GaN are 2.3 eV for holes and 0.1 for electrons, against a measured 1.2 and 2.8 (Supardan and colleagues, 2019)."], "against_photoemission": "This very pair wasn't compared. In the check's Ga₂O₃ on GaN, the insulator's conduction edge over the channel's valence edge is 0.38 eV below one group's measured value, and the barrier for holes is within 0.1 eV of one group's measured value. This design may miss by another amount.", "quench_ps": 13.8, "partly_crystallised": false, "strongest_bragg_peak_of_the_cations": 0.16, "barriers_ev": {"electrons": 1.099, "holes": 0.903}, "r2scan_gap_at_one_k_point_ev": 1.942, "largest_force_left_ev_angstrom": 0.061, "structure_from_learned_potential": {"lattice_angstrom": [[9.567, 5.524, 0.0], [-9.567, 5.524, 0.0], [0.0, 0.0, 47.216]], "sites_fractional": [["Ga", 0.9939, 0.4981, 0.5935], ["Ga", 0.1659, 0.828, 0.5937], ["Ga", 0.0013, 0.9958, 0.5949], ["Ga", 0.1633, 0.3278, 0.5937], ["Ga", 0.3295, 0.6629, 0.593], ["Ga", 0.3318, 0.1628, 0.5939], ["Ga", 0.4927, 0.4955, 0.5935], ["Ga", 0.6638, 0.8347, 0.5946], ["Ga", 0.4999, 0.9987, 0.5911], ["Ga", 0.6655, 0.3301, 0.5911], ["Ga", 0.8279, 0.6613, 0.5931], ["Ga", 0.8397, 0.1661, 0.5986], ["N", 0.1629, 0.6625, 0.5802], ["N", 0.3292, 0.9962, 0.5796], ["N", 0.1655, 0.1623, 0.5804], ["N", 0.3282, 0.496, 0.5801], ["N", 0.4962, 0.8286, 0.58], ["N", 0.4961, 0.3305, 0.5805], ["N", 0.6619, 0.6646, 0.5808], ["N", 0.835, 0.9985, 0.582], ["N", 0.674, 0.1658, 0.5804], ["N", 0.83, 0.4981, 0.5793], ["N", 0.9973, 0.828, 0.5814], ["N", 0.9992, 0.3337, 0.5814], ["Ga", 0.1662, 0.6662, 0.539], ["Ga", 0.3325, 0.9996, 0.5387], ["Ga", 0.1666, 0.166, 0.5392], ["Ga", 0.3325, 0.4993, 0.5389], ["Ga", 0.4998, 0.8323, 0.5388], ["Ga", 0.499, 0.333, 0.5389], ["Ga", 0.6659, 0.6667, 0.5394], ["Ga", 0.8337, 0.0006, 0.5402], ["Ga", 0.6692, 0.1666, 0.5392], ["Ga", 0.8334, 0.5002, 0.5384], ["Ga", 0.9998, 0.8331, 0.5395], ["Ga", 0.9992, 0.3328, 0.5398], ["N", 0.0, 0.5, 0.5257], ["N", 0.1667, 0.8333, 0.5257], ["N", 0.0, 0.0, 0.5257], ["N", 0.1667, 0.3333, 0.5257], ["N", 0.3333, 0.6667, 0.5257], ["N", 0.3333, 0.1667, 0.5257], ["N", 0.5, 0.5, 0.5257], ["N", 0.6667, 0.8333, 0.5257], ["N", 0.5, 0.0, 0.5257], ["N", 0.6667, 0.3333, 0.5257], ["N", 0.8333, 0.6667, 0.5257], ["N", 0.8333, 0.1667, 0.5257], ["Ga", 0.0, 0.5, 0.4842], ["Ga", 0.1667, 0.8333, 0.4842], ["Ga", 0.0, 0.0, 0.4842], ["Ga", 0.1667, 0.3333, 0.4842], ["Ga", 0.3333, 0.6667, 0.4842], ["Ga", 0.3333, 0.1667, 0.4842], ["Ga", 0.5, 0.5, 0.4842], ["Ga", 0.6667, 0.8333, 0.4842], ["Ga", 0.5, 0.0, 0.4842], ["Ga", 0.6667, 0.3333, 0.4842], ["Ga", 0.8333, 0.6667, 0.4842], ["Ga", 0.8333, 0.1667, 0.4842], ["N", 0.1667, 0.6667, 0.4707], ["N", 0.3333, 1.0, 0.4707], ["N", 0.1667, 0.1667, 0.4707], ["N", 0.3333, 0.5, 0.4707], ["N", 0.5, 0.8333, 0.4707], ["N", 0.5, 0.3333, 0.4707], ["N", 0.6667, 0.6667, 0.4707], ["N", 0.8333, 1.0, 0.4707], ["N", 0.6667, 0.1667, 0.4707], ["N", 0.8333, 0.5, 0.4707], ["N", 0.0, 0.8333, 0.4707], ["N", 1.0, 0.3333, 0.4707], ["Ga", 0.1667, 0.6667, 0.4292], ["Ga", 0.3333, 1.0, 0.4292], ["Ga", 0.1667, 0.1667, 0.4292], ["Ga", 0.3333, 0.5, 0.4292], ["Ga", 0.5, 0.8333, 0.4292], ["Ga", 0.5, 0.3333, 0.4292], ["Ga", 0.6667, 0.6667, 0.4292], ["Ga", 0.8333, 1.0, 0.4292], ["Ga", 0.6667, 0.1667, 0.4292], ["Ga", 0.8333, 0.5, 0.4292], ["Ga", 0.0, 0.8333, 0.4292], ["Ga", 1.0, 0.3333, 0.4292], ["N", 0.0, 0.5, 0.4157], ["N", 0.1667, 0.8333, 0.4157], ["N", 0.0, 0.0, 0.4157], ["N", 0.1667, 0.3333, 0.4157], ["N", 0.3333, 0.6667, 0.4157], ["N", 0.3333, 0.1667, 0.4157], ["N", 0.5, 0.5, 0.4157], ["N", 0.6667, 0.8333, 0.4157], ["N", 0.5, 0.0, 0.4157], ["N", 0.6667, 0.3333, 0.4157], ["N", 0.8333, 0.6667, 0.4157], ["N", 0.8333, 0.1667, 0.4157], ["Ga", 0.0, 0.5, 0.3742], ["Ga", 0.1667, 0.8333, 0.3742], ["Ga", 0.0, 0.0, 0.3742], ["Ga", 0.1667, 0.3333, 0.3742], ["Ga", 0.3333, 0.6667, 0.3742], ["Ga", 0.3333, 0.1667, 0.3742], ["Ga", 0.5, 0.5, 0.3742], ["Ga", 0.6667, 0.8333, 0.3742], ["Ga", 0.5, 0.0, 0.3742], ["Ga", 0.6667, 0.3333, 0.3742], ["Ga", 0.8333, 0.6667, 0.3742], ["Ga", 0.8333, 0.1667, 0.3742], ["N", 0.1667, 0.6667, 0.3607], ["N", 0.3333, 1.0, 0.3607], ["N", 0.1667, 0.1667, 0.3607], ["N", 0.3333, 0.5, 0.3607], ["N", 0.5, 0.8333, 0.3607], ["N", 0.5, 0.3333, 0.3607], ["N", 0.6667, 0.6667, 0.3607], ["N", 0.8333, 1.0, 0.3607], ["N", 0.6667, 0.1667, 0.3607], ["N", 0.8333, 0.5, 0.3607], ["N", 0.0, 0.8333, 0.3607], ["N", 1.0, 0.3333, 0.3607], ["H", 0.3333, 1.0, 0.3391], ["H", 0.1667, 0.1667, 0.3391], ["H", 0.3333, 0.5, 0.3391], ["H", 0.5, 0.8333, 0.3391], ["H", 0.6667, 0.6667, 0.3391], ["H", 0.6667, 0.1667, 0.3391], ["H", 0.8333, 0.5, 0.3391], ["H", 0.0, 0.8333, 0.3391], ["H", 1.0, 0.3333, 0.3391], ["Ga", 0.0042, 0.5004, 0.9984], ["Ga", 0.1634, 0.828, 0.0004], ["Ga", 0.0013, 0.9999, 0.0021], ["Ga", 0.1641, 0.3306, 0.0019], ["Ga", 0.3351, 0.6715, 0.0011], ["Ga", 0.3271, 0.1606, 0.998], ["Ga", 0.4979, 0.4933, 0.9969], ["Ga", 0.6717, 0.8299, 0.0016], ["Ga", 0.5029, 0.0031, 0.0009], ["Ga", 0.665, 0.3341, 0.9994], ["Ga", 0.8313, 0.6617, 0.0013], ["Ga", 0.833, 0.1669, 0.0023], ["N", 0.1671, 0.6648, 0.0143], ["N", 0.3326, 0.9961, 0.0131], ["N", 0.1661, 0.1666, 0.015], ["N", 0.3352, 0.5011, 0.0118], ["N", 0.5053, 0.8354, 0.0136], ["N", 0.496, 0.329, 0.0124], ["N", 0.6613, 0.6582, 0.0136], ["N", 0.833, 0.9992, 0.0145], ["N", 0.6673, 0.1701, 0.0141], ["N", 0.8351, 0.4961, 0.0131], ["N", 0.9966, 0.8306, 0.0144], ["N", 0.9999, 0.3347, 0.0142], ["Ga", 0.1663, 0.6663, 0.0552], ["Ga", 0.333, 0.9998, 0.0546], ["Ga", 0.1672, 0.1667, 0.0555], ["Ga", 0.3346, 0.5004, 0.0544], ["Ga", 0.5008, 0.8339, 0.0551], ["Ga", 0.4992, 0.3327, 0.0541], ["Ga", 0.6654, 0.6646, 0.055], ["Ga", 0.8335, 0.9999, 0.0556], ["Ga", 0.6666, 0.1676, 0.0553], ["Ga", 0.8339, 0.4989, 0.0546], ["Ga", 0.9997, 0.8329, 0.0554], ["Ga", 0.0003, 0.3345, 0.0553], ["N", 0.0, 0.5, 0.0686], ["N", 0.1667, 0.8333, 0.0686], ["N", 0.0, 0.0, 0.0686], ["N", 0.1667, 0.3333, 0.0686], ["N", 0.3333, 0.6667, 0.0686], ["N", 0.3333, 0.1667, 0.0686], ["N", 0.5, 0.5, 0.0686], ["N", 0.6667, 0.8333, 0.0686], ["N", 0.5, 0.0, 0.0686], ["N", 0.6667, 0.3333, 0.0686], ["N", 0.8333, 0.6667, 0.0686], ["N", 0.8333, 0.1667, 0.0686], ["Ga", 0.0, 0.5, 0.11], ["Ga", 0.1667, 0.8333, 0.11], ["Ga", 0.0, 0.0, 0.11], ["Ga", 0.1667, 0.3333, 0.11], ["Ga", 0.3333, 0.6667, 0.11], ["Ga", 0.3333, 0.1667, 0.11], ["Ga", 0.5, 0.5, 0.11], ["Ga", 0.6667, 0.8333, 0.11], ["Ga", 0.5, 0.0, 0.11], ["Ga", 0.6667, 0.3333, 0.11], ["Ga", 0.8333, 0.6667, 0.11], ["Ga", 0.8333, 0.1667, 0.11], ["N", 0.1667, 0.6667, 0.1236], ["N", 0.3333, 1.0, 0.1236], ["N", 0.1667, 0.1667, 0.1236], ["N", 0.3333, 0.5, 0.1236], ["N", 0.5, 0.8333, 0.1236], ["N", 0.5, 0.3333, 0.1236], ["N", 0.6667, 0.6667, 0.1236], ["N", 0.8333, 1.0, 0.1236], ["N", 0.6667, 0.1667, 0.1236], ["N", 0.8333, 0.5, 0.1236], ["N", 0.0, 0.8333, 0.1236], ["N", 1.0, 0.3333, 0.1236], ["Ga", 0.1667, 0.6667, 0.165], ["Ga", 0.3333, 1.0, 0.165], ["Ga", 0.1667, 0.1667, 0.165], ["Ga", 0.3333, 0.5, 0.165], ["Ga", 0.5, 0.8333, 0.165], ["Ga", 0.5, 0.3333, 0.165], ["Ga", 0.6667, 0.6667, 0.165], ["Ga", 0.8333, 1.0, 0.165], ["Ga", 0.6667, 0.1667, 0.165], ["Ga", 0.8333, 0.5, 0.165], ["Ga", 0.0, 0.8333, 0.165], ["Ga", 1.0, 0.3333, 0.165], ["N", 0.0, 0.5, 0.1786], ["N", 0.1667, 0.8333, 0.1786], ["N", 0.0, 0.0, 0.1786], ["N", 0.1667, 0.3333, 0.1786], ["N", 0.3333, 0.6667, 0.1786], ["N", 0.3333, 0.1667, 0.1786], ["N", 0.5, 0.5, 0.1786], ["N", 0.6667, 0.8333, 0.1786], ["N", 0.5, 0.0, 0.1786], ["N", 0.6667, 0.3333, 0.1786], ["N", 0.8333, 0.6667, 0.1786], ["N", 0.8333, 0.1667, 0.1786], ["Ga", 0.0, 0.5, 0.22], ["Ga", 0.1667, 0.8333, 0.22], ["Ga", 0.0, 0.0, 0.22], ["Ga", 0.1667, 0.3333, 0.22], ["Ga", 0.3333, 0.6667, 0.22], ["Ga", 0.3333, 0.1667, 0.22], ["Ga", 0.5, 0.5, 0.22], ["Ga", 0.6667, 0.8333, 0.22], ["Ga", 0.5, 0.0, 0.22], ["Ga", 0.6667, 0.3333, 0.22], ["Ga", 0.8333, 0.6667, 0.22], ["Ga", 0.8333, 0.1667, 0.22], ["N", 0.1667, 0.6667, 0.2336], ["N", 0.3333, 1.0, 0.2336], ["N", 0.1667, 0.1667, 0.2336], ["N", 0.3333, 0.5, 0.2336], ["N", 0.5, 0.8333, 0.2336], ["N", 0.5, 0.3333, 0.2336], ["N", 0.6667, 0.6667, 0.2336], ["N", 0.8333, 1.0, 0.2336], ["N", 0.6667, 0.1667, 0.2336], ["N", 0.8333, 0.5, 0.2336], ["N", 0.0, 0.8333, 0.2336], ["N", 1.0, 0.3333, 0.2336], ["H", 0.3333, 1.0, 0.2552], ["H", 0.1667, 0.1667, 0.2552], ["H", 0.3333, 0.5, 0.2552], ["H", 0.5, 0.8333, 0.2552], ["H", 0.6667, 0.6667, 0.2552], ["H", 0.6667, 0.1667, 0.2552], ["H", 0.8333, 0.5, 0.2552], ["H", 0.0, 0.8333, 0.2552], ["H", 1.0, 0.3333, 0.2552], ["O", 0.1888, 0.1178, 0.8689], ["O", 0.8796, 0.0346, 0.6828], ["Ga", 0.1422, 0.6413, 0.6511], ["O", 0.992, 0.2368, 0.8601], ["Ga", 0.1424, 0.9667, 0.9444], ["Ga", 0.9922, 0.1595, 0.9477], ["O", 0.3952, 0.6579, 0.838], ["O", 0.4276, 0.1589, 0.7295], ["O", 0.3041, 0.3449, 0.7387], ["O", 0.889, 0.1786, 0.636], ["Ga", 0.0273, 0.1502, 0.6536], ["Ga", 0.3064, 0.4006, 0.9385], ["O", 0.8489, 0.8781, 0.7257], ["Ga", 0.2906, 0.7278, 0.8249], ["Ga", 0.7343, 0.8649, 0.6958], ["O", 0.6612, 0.8696, 0.7755], ["Ga", 0.8329, 0.0939, 0.8409], ["Sr", 0.9278, 0.4213, 0.8781], ["O", 0.2352, 0.7334, 0.6866], ["Ga", 0.6312, 0.4469, 0.9326], ["Sr", 0.2442, 0.2429, 0.8225], ["Sr", 0.8554, 0.2571, 0.6903], ["Ga", 0.5194, 0.1655, 0.6456], ["O", 0.2449, 0.6836, 0.7863], ["O", 0.2834, 0.1332, 0.9613], ["Ga", 0.9989, 0.0703, 0.7159], ["O", 0.0284, 0.6975, 0.7279], ["O", 0.6495, 0.8214, 0.6336], ["O", 0.6696, 0.701, 0.8317], ["Ga", 0.7167, 0.7714, 0.7519], ["Ga", 0.1882, 0.9847, 0.6494], ["O", 0.1462, 0.3245, 0.9624], ["O", 0.5337, 0.0729, 0.7846], ["Ga", 0.1993, 0.6079, 0.9363], ["O", 0.6715, 0.8156, 0.9616], ["O", 0.9612, 0.8172, 0.9242], ["O", 0.3103, 0.1455, 0.7843], ["Ga", 0.6909, 0.1857, 0.9451], ["Sr", 0.1757, 0.867, 0.8719], ["O", 0.9401, 0.7403, 0.8633], ["O", 0.2973, 0.6402, 0.6325], ["Ga", 0.549, 0.3539, 0.8617], ["O", 0.0315, 0.5289, 0.9595], ["Ga", 0.6456, 0.6624, 0.6443], ["O", 0.3748, 0.5573, 0.6852], ["O", 0.7911, 0.721, 0.7804], ["O", 0.4784, 0.3516, 0.6946], ["O", 0.4809, 0.4576, 0.9564], ["O", 0.8893, 0.0232, 0.8118], ["O", 0.5025, 0.3224, 0.9025], ["O", 0.9611, 0.5333, 0.7788], ["O", 0.1373, 0.0515, 0.7343], ["O", 0.4745, 0.5117, 0.633], ["O", 0.3457, 0.1429, 0.6335], ["Ga", 0.5256, 0.8475, 0.9486], ["Ga", 0.5137, 0.5305, 0.701], ["Ga", 0.0897, 0.5038, 0.7986], ["O", 0.0425, 0.0064, 0.6342], ["Sr", 0.7969, 0.1604, 0.7744], ["O", 0.7368, 0.469, 0.8602], ["Ga", 0.7606, 0.8402, 0.8056], ["O", 0.2068, 0.2491, 0.9146], ["Ga", 0.8, 0.4861, 0.6503], ["O", 0.972, 0.5311, 0.6321], ["O", 0.8423, 0.176, 0.9628], ["O", 0.7883, 0.6322, 0.6323], ["O", 0.1119, 0.4685, 0.671], ["O", 0.1444, 0.1881, 0.6873], ["Ga", 0.4616, 0.4396, 0.7624], ["O", 0.7223, 0.2685, 0.7324], ["O", 0.9816, 0.2115, 0.7339], ["Ga", 0.2182, 0.5634, 0.7016], ["O", 0.9931, 0.0039, 0.9627], ["O", 0.734, 0.1943, 0.908], ["O", 0.4451, 0.4374, 0.852], ["O", 0.7216, 0.1616, 0.8277], ["Ga", 0.805, 0.6243, 0.886], ["Sr", 0.4503, 0.839, 0.7552], ["Ga", 0.5245, 0.0788, 0.8252], ["O", 0.0809, 0.3418, 0.7877], ["Ga", 0.0673, 0.1659, 0.885], ["O", 0.4664, 0.1919, 0.842], ["O", 0.2289, 0.9883, 0.6863], ["O", 0.5845, 0.3801, 0.7699], ["Ga", 0.1057, 0.7139, 0.765], ["O", 0.6613, 0.3316, 0.6304], ["O", 0.6736, 0.6358, 0.9113], ["Ga", 0.4868, 0.5713, 0.824], ["O", 0.5084, 0.0119, 0.6288], ["O", 0.1679, 0.8184, 0.6336], ["O", 0.5828, 0.8618, 0.7105], ["Sr", 0.8016, 0.5182, 0.7405], ["O", 0.576, 0.88, 0.9128], ["O", 0.1817, 0.3129, 0.6325], ["Ga", 0.7884, 0.7671, 0.9401], ["O", 0.6547, 0.3206, 0.9592], ["Ga", 0.2938, 0.1986, 0.7123], ["Ga", 0.1775, 0.8423, 0.7106], ["Sr", 0.8739, 0.6324, 0.8179], ["O", 0.3716, 0.9069, 0.8372], ["O", 0.1258, 0.8088, 0.9625], ["O", 0.7308, 0.9542, 0.866], ["Sr", 0.5184, 0.6913, 0.881], ["O", 0.5751, 0.1367, 0.6794], ["O", 0.3904, 0.4748, 0.7931], ["O", 0.3011, 0.5398, 0.9187], ["O", 0.8027, 0.633, 0.9628], ["Ga", 0.145, 0.3536, 0.7506], ["O", 0.2589, 0.0011, 0.9134], ["O", 0.8173, 0.5113, 0.916], ["Sr", 0.4808, 0.8647, 0.6662], ["O", 0.0824, 0.8359, 0.7888], ["O", 0.0998, 0.5836, 0.8343], ["O", 0.5744, 0.5947, 0.7376], ["Ga", 0.3178, 0.1756, 0.9012], ["O", 0.1956, 0.5326, 0.7382], ["O", 0.67, 0.6783, 0.6826], ["O", 0.2649, 0.8882, 0.746], ["O", 0.7779, 0.4383, 0.6867], ["O", 0.5491, 0.0167, 0.9622], ["O", 0.3502, 0.7169, 0.9622], ["Ga", 0.5893, 0.26, 0.7071], ["Ga", 0.4812, 0.1884, 0.7678], ["Ga", 0.9757, 0.6528, 0.9382], ["O", 0.9234, 0.0881, 0.9122], ["Ga", 0.7355, 0.0338, 0.8992], ["O", 0.1078, 0.6553, 0.9102], ["Ga", 0.2948, 0.4795, 0.65], ["Ga", 0.1842, 0.9873, 0.7666]]}, "structure_after_r2scan": {"lattice_angstrom": [[9.567, 5.524, 0.0], [-9.567, 5.524, 0.0], [0.0, 0.0, 47.216]], "sites_fractional": [["Ga", 0.9939, 0.499, 0.5935], ["Ga", 0.1659, 0.8287, 0.594], ["Ga", 0.0009, 0.9964, 0.5952], ["Ga", 0.1631, 0.328, 0.5941], ["Ga", 0.3291, 0.6632, 0.5932], ["Ga", 0.3311, 0.163, 0.5943], ["Ga", 0.4922, 0.496, 0.5939], ["Ga", 0.6634, 0.8352, 0.5948], ["Ga", 0.5, 0.9999, 0.5917], ["Ga", 0.6653, 0.3306, 0.5916], ["Ga", 0.8275, 0.6621, 0.5932], ["Ga", 0.8392, 0.1667, 0.5987], ["N", 0.163, 0.6634, 0.5802], ["N", 0.3293, 0.9969, 0.5798], ["N", 0.1652, 0.1627, 0.5806], ["N", 0.3279, 0.4963, 0.5802], ["N", 0.4959, 0.8296, 0.5802], ["N", 0.4958, 0.3309, 0.5807], ["N", 0.6613, 0.6649, 0.5808], ["N", 0.8348, 0.999, 0.5821], ["N", 0.6737, 0.1667, 0.5805], ["N", 0.8295, 0.4986, 0.5794], ["N", 0.9973, 0.8288, 0.5815], ["N", 0.9992, 0.3343, 0.5815], ["Ga", 0.1662, 0.6664, 0.5391], ["Ga", 0.3325, 0.9997, 0.539], ["Ga", 0.1666, 0.1661, 0.5394], ["Ga", 0.3323, 0.4993, 0.5391], ["Ga", 0.4997, 0.8326, 0.5391], ["Ga", 0.4989, 0.333, 0.5392], ["Ga", 0.6658, 0.6667, 0.5395], ["Ga", 0.8338, 0.0006, 0.5403], ["Ga", 0.6692, 0.1668, 0.5394], ["Ga", 0.8332, 0.5002, 0.5385], ["Ga", 0.9998, 0.8333, 0.5396], ["Ga", 0.9993, 0.3329, 0.5399], ["N", 0.0, 0.5, 0.5257], ["N", 0.1667, 0.8333, 0.5257], ["N", 0.0, 0.0, 0.5257], ["N", 0.1667, 0.3333, 0.5257], ["N", 0.3333, 0.6667, 0.5257], ["N", 0.3333, 0.1667, 0.5257], ["N", 0.5, 0.5, 0.5257], ["N", 0.6667, 0.8333, 0.5257], ["N", 0.5, 0.0, 0.5257], ["N", 0.6667, 0.3333, 0.5257], ["N", 0.8333, 0.6667, 0.5257], ["N", 0.8333, 0.1667, 0.5257], ["Ga", 0.0, 0.5, 0.4842], ["Ga", 0.1667, 0.8333, 0.4842], ["Ga", 0.0, 0.0, 0.4842], ["Ga", 0.1667, 0.3333, 0.4842], ["Ga", 0.3333, 0.6667, 0.4842], ["Ga", 0.3333, 0.1667, 0.4842], ["Ga", 0.5, 0.5, 0.4842], ["Ga", 0.6667, 0.8333, 0.4842], ["Ga", 0.5, 0.0, 0.4842], ["Ga", 0.6667, 0.3333, 0.4842], ["Ga", 0.8333, 0.6667, 0.4842], ["Ga", 0.8333, 0.1667, 0.4842], ["N", 0.1667, 0.6667, 0.4707], ["N", 0.3333, 1.0, 0.4707], ["N", 0.1667, 0.1667, 0.4707], ["N", 0.3333, 0.5, 0.4707], ["N", 0.5, 0.8333, 0.4707], ["N", 0.5, 0.3333, 0.4707], ["N", 0.6667, 0.6667, 0.4707], ["N", 0.8333, 1.0, 0.4707], ["N", 0.6667, 0.1667, 0.4707], ["N", 0.8333, 0.5, 0.4707], ["N", 0.0, 0.8333, 0.4707], ["N", 1.0, 0.3333, 0.4707], ["Ga", 0.1667, 0.6667, 0.4292], ["Ga", 0.3333, 1.0, 0.4292], ["Ga", 0.1667, 0.1667, 0.4292], ["Ga", 0.3333, 0.5, 0.4292], ["Ga", 0.5, 0.8333, 0.4292], ["Ga", 0.5, 0.3333, 0.4292], ["Ga", 0.6667, 0.6667, 0.4292], ["Ga", 0.8333, 1.0, 0.4292], ["Ga", 0.6667, 0.1667, 0.4292], ["Ga", 0.8333, 0.5, 0.4292], ["Ga", 0.0, 0.8333, 0.4292], ["Ga", 1.0, 0.3333, 0.4292], ["N", 0.0, 0.5, 0.4157], ["N", 0.1667, 0.8333, 0.4157], ["N", 0.0, 0.0, 0.4157], ["N", 0.1667, 0.3333, 0.4157], ["N", 0.3333, 0.6667, 0.4157], ["N", 0.3333, 0.1667, 0.4157], ["N", 0.5, 0.5, 0.4157], ["N", 0.6667, 0.8333, 0.4157], ["N", 0.5, 0.0, 0.4157], ["N", 0.6667, 0.3333, 0.4157], ["N", 0.8333, 0.6667, 0.4157], ["N", 0.8333, 0.1667, 0.4157], ["Ga", 0.0, 0.5, 0.3742], ["Ga", 0.1667, 0.8333, 0.3742], ["Ga", 0.0, 0.0, 0.3742], ["Ga", 0.1667, 0.3333, 0.3742], ["Ga", 0.3333, 0.6667, 0.3742], ["Ga", 0.3333, 0.1667, 0.3742], ["Ga", 0.5, 0.5, 0.3742], ["Ga", 0.6667, 0.8333, 0.3742], ["Ga", 0.5, 0.0, 0.3742], ["Ga", 0.6667, 0.3333, 0.3742], ["Ga", 0.8333, 0.6667, 0.3742], ["Ga", 0.8333, 0.1667, 0.3742], ["N", 0.1667, 0.6667, 0.3607], ["N", 0.3333, 1.0, 0.3607], ["N", 0.1667, 0.1667, 0.3607], ["N", 0.3333, 0.5, 0.3607], ["N", 0.5, 0.8333, 0.3607], ["N", 0.5, 0.3333, 0.3607], ["N", 0.6667, 0.6667, 0.3607], ["N", 0.8333, 1.0, 0.3607], ["N", 0.6667, 0.1667, 0.3607], ["N", 0.8333, 0.5, 0.3607], ["N", 0.0, 0.8333, 0.3607], ["N", 1.0, 0.3333, 0.3607], ["H", 0.3333, 1.0, 0.3391], ["H", 0.1667, 0.1667, 0.3391], ["H", 0.3333, 0.5, 0.3391], ["H", 0.5, 0.8333, 0.3391], ["H", 0.6667, 0.6667, 0.3391], ["H", 0.6667, 0.1667, 0.3391], ["H", 0.8333, 0.5, 0.3391], ["H", 0.0, 0.8333, 0.3391], ["H", 1.0, 0.3333, 0.3391], ["Ga", 0.0072, 0.5044, 0.9982], ["Ga", 0.1666, 0.8323, 0.0002], ["Ga", 0.0033, 0.0031, 0.0018], ["Ga", 0.1673, 0.3345, 0.0015], ["Ga", 0.3382, 0.6758, 0.0009], ["Ga", 0.3289, 0.1637, 0.9982], ["Ga", 0.5007, 0.4969, 0.9968], ["Ga", 0.6743, 0.8337, 0.0013], ["Ga", 0.5058, 0.0072, 0.0008], ["Ga", 0.6675, 0.3379, 0.9992], ["Ga", 0.8347, 0.6661, 0.0011], ["Ga", 0.8354, 0.1703, 0.0023], ["N", 0.17, 0.6687, 0.0142], ["N", 0.3354, 0.9996, 0.0131], ["N", 0.1678, 0.1698, 0.015], ["N", 0.3381, 0.5049, 0.0117], ["N", 0.5083, 0.8393, 0.0136], ["N", 0.4984, 0.3323, 0.0124], ["N", 0.6642, 0.6619, 0.0134], ["N", 0.8352, 0.0025, 0.0145], ["N", 0.6702, 0.1741, 0.0141], ["N", 0.8378, 0.5001, 0.0129], ["N", 0.9999, 0.8345, 0.0143], ["N", 0.003, 0.3384, 0.0141], ["Ga", 0.1665, 0.6667, 0.055], ["Ga", 0.3333, 0.0001, 0.0545], ["Ga", 0.1672, 0.167, 0.0554], ["Ga", 0.3349, 0.5008, 0.0542], ["Ga", 0.5012, 0.8344, 0.055], ["Ga", 0.4994, 0.3331, 0.054], ["Ga", 0.6657, 0.6651, 0.0548], ["Ga", 0.8337, 0.0003, 0.0555], ["Ga", 0.6669, 0.1681, 0.0552], ["Ga", 0.8343, 0.4995, 0.0544], ["Ga", 0.0001, 0.8334, 0.0552], ["Ga", 0.0008, 0.335, 0.0551], ["N", 0.0, 0.5, 0.0686], ["N", 0.1667, 0.8333, 0.0686], ["N", 0.0, 0.0, 0.0686], ["N", 0.1667, 0.3333, 0.0686], ["N", 0.3333, 0.6667, 0.0686], ["N", 0.3333, 0.1667, 0.0686], ["N", 0.5, 0.5, 0.0686], ["N", 0.6667, 0.8333, 0.0686], ["N", 0.5, 0.0, 0.0686], ["N", 0.6667, 0.3333, 0.0686], ["N", 0.8333, 0.6667, 0.0686], ["N", 0.8333, 0.1667, 0.0686], ["Ga", 0.0, 0.5, 0.11], ["Ga", 0.1667, 0.8333, 0.11], ["Ga", 0.0, 0.0, 0.11], ["Ga", 0.1667, 0.3333, 0.11], ["Ga", 0.3333, 0.6667, 0.11], ["Ga", 0.3333, 0.1667, 0.11], ["Ga", 0.5, 0.5, 0.11], ["Ga", 0.6667, 0.8333, 0.11], ["Ga", 0.5, 0.0, 0.11], ["Ga", 0.6667, 0.3333, 0.11], ["Ga", 0.8333, 0.6667, 0.11], ["Ga", 0.8333, 0.1667, 0.11], ["N", 0.1667, 0.6667, 0.1236], ["N", 0.3333, 1.0, 0.1236], ["N", 0.1667, 0.1667, 0.1236], ["N", 0.3333, 0.5, 0.1236], ["N", 0.5, 0.8333, 0.1236], ["N", 0.5, 0.3333, 0.1236], ["N", 0.6667, 0.6667, 0.1236], ["N", 0.8333, 1.0, 0.1236], ["N", 0.6667, 0.1667, 0.1236], ["N", 0.8333, 0.5, 0.1236], ["N", 0.0, 0.8333, 0.1236], ["N", 1.0, 0.3333, 0.1236], ["Ga", 0.1667, 0.6667, 0.165], ["Ga", 0.3333, 1.0, 0.165], ["Ga", 0.1667, 0.1667, 0.165], ["Ga", 0.3333, 0.5, 0.165], ["Ga", 0.5, 0.8333, 0.165], ["Ga", 0.5, 0.3333, 0.165], ["Ga", 0.6667, 0.6667, 0.165], ["Ga", 0.8333, 1.0, 0.165], ["Ga", 0.6667, 0.1667, 0.165], ["Ga", 0.8333, 0.5, 0.165], ["Ga", 0.0, 0.8333, 0.165], ["Ga", 1.0, 0.3333, 0.165], ["N", 0.0, 0.5, 0.1786], ["N", 0.1667, 0.8333, 0.1786], ["N", 0.0, 0.0, 0.1786], ["N", 0.1667, 0.3333, 0.1786], ["N", 0.3333, 0.6667, 0.1786], ["N", 0.3333, 0.1667, 0.1786], ["N", 0.5, 0.5, 0.1786], ["N", 0.6667, 0.8333, 0.1786], ["N", 0.5, 0.0, 0.1786], ["N", 0.6667, 0.3333, 0.1786], ["N", 0.8333, 0.6667, 0.1786], ["N", 0.8333, 0.1667, 0.1786], ["Ga", 0.0, 0.5, 0.22], ["Ga", 0.1667, 0.8333, 0.22], ["Ga", 0.0, 0.0, 0.22], ["Ga", 0.1667, 0.3333, 0.22], ["Ga", 0.3333, 0.6667, 0.22], ["Ga", 0.3333, 0.1667, 0.22], ["Ga", 0.5, 0.5, 0.22], ["Ga", 0.6667, 0.8333, 0.22], ["Ga", 0.5, 0.0, 0.22], ["Ga", 0.6667, 0.3333, 0.22], ["Ga", 0.8333, 0.6667, 0.22], ["Ga", 0.8333, 0.1667, 0.22], ["N", 0.1667, 0.6667, 0.2336], ["N", 0.3333, 1.0, 0.2336], ["N", 0.1667, 0.1667, 0.2336], ["N", 0.3333, 0.5, 0.2336], ["N", 0.5, 0.8333, 0.2336], ["N", 0.5, 0.3333, 0.2336], ["N", 0.6667, 0.6667, 0.2336], ["N", 0.8333, 1.0, 0.2336], ["N", 0.6667, 0.1667, 0.2336], ["N", 0.8333, 0.5, 0.2336], ["N", 0.0, 0.8333, 0.2336], ["N", 1.0, 0.3333, 0.2336], ["H", 0.3333, 1.0, 0.2552], ["H", 0.1667, 0.1667, 0.2552], ["H", 0.3333, 0.5, 0.2552], ["H", 0.5, 0.8333, 0.2552], ["H", 0.6667, 0.6667, 0.2552], ["H", 0.6667, 0.1667, 0.2552], ["H", 0.8333, 0.5, 0.2552], ["H", 0.0, 0.8333, 0.2552], ["H", 1.0, 0.3333, 0.2552], ["O", 0.1945, 0.126, 0.8674], ["O", 0.8739, 0.0346, 0.6831], ["Ga", 0.1416, 0.6419, 0.6513], ["O", 0.0032, 0.2441, 0.8587], ["Ga", 0.1542, 0.9759, 0.9431], ["Ga", 0.9957, 0.1656, 0.9479], ["O", 0.3708, 0.6259, 0.8417], ["O", 0.4139, 0.154, 0.7321], ["O", 0.2977, 0.3452, 0.7396], ["O", 0.8878, 0.1788, 0.6361], ["Ga", 0.0236, 0.149, 0.6543], ["Ga", 0.3142, 0.407, 0.938], ["O", 0.8437, 0.8778, 0.7263], ["Ga", 0.286, 0.7131, 0.8263], ["Ga", 0.7299, 0.8643, 0.6963], ["O", 0.661, 0.8778, 0.776], ["Ga", 0.8424, 0.0993, 0.8404], ["Sr", 0.9395, 0.4346, 0.8781], ["O", 0.2335, 0.7331, 0.6868], ["Ga", 0.6398, 0.4586, 0.9321], ["Sr", 0.214, 0.2506, 0.8209], ["Sr", 0.8513, 0.2623, 0.6905], ["Ga", 0.5183, 0.1689, 0.6464], ["O", 0.2391, 0.6781, 0.7872], ["O", 0.2846, 0.139, 0.9616], ["Ga", 0.9918, 0.0704, 0.7166], ["O", 0.0223, 0.691, 0.7277], ["O", 0.6472, 0.8213, 0.6336], ["O", 0.658, 0.7095, 0.8329], ["Ga", 0.7107, 0.7739, 0.7526], ["Ga", 0.1861, 0.9848, 0.65], ["O", 0.1527, 0.3289, 0.962], ["O", 0.5257, 0.0744, 0.7862], ["Ga", 0.2066, 0.6158, 0.9362], ["O", 0.6778, 0.8246, 0.9613], ["O", 0.975, 0.8311, 0.9236], ["O", 0.2941, 0.1371, 0.7875], ["Ga", 0.6958, 0.1941, 0.945], ["Sr", 0.1893, 0.8853, 0.87], ["O", 0.9496, 0.7515, 0.8631], ["O", 0.2965, 0.6404, 0.6326], ["Ga", 0.5593, 0.3528, 0.8611], ["O", 0.0384, 0.5369, 0.9595], ["Ga", 0.644, 0.6631, 0.6446], ["O", 0.3719, 0.555, 0.6857], ["O", 0.7794, 0.7183, 0.7815], ["O", 0.4753, 0.3493, 0.6965], ["O", 0.4883, 0.4658, 0.9563], ["O", 0.8977, 0.0218, 0.8125], ["O", 0.5128, 0.339, 0.9022], ["O", 0.9534, 0.5275, 0.7785], ["O", 0.1286, 0.0536, 0.736], ["O", 0.4731, 0.5125, 0.6332], ["O", 0.3437, 0.1426, 0.6339], ["Ga", 0.5321, 0.8563, 0.9484], ["Ga", 0.512, 0.5298, 0.7013], ["Ga", 0.0809, 0.4999, 0.7987], ["O", 0.0411, 0.0069, 0.6345], ["Sr", 0.7887, 0.1644, 0.7736], ["O", 0.7447, 0.4792, 0.86], ["Ga", 0.7565, 0.843, 0.8062], ["O", 0.2199, 0.2597, 0.9133], ["Ga", 0.8018, 0.4902, 0.6505], ["O", 0.9727, 0.5338, 0.6319], ["O", 0.8466, 0.1834, 0.9629], ["O", 0.7868, 0.634, 0.6323], ["O", 0.1115, 0.4691, 0.6708], ["O", 0.1393, 0.1883, 0.6882], ["Ga", 0.457, 0.4452, 0.7628], ["O", 0.7154, 0.268, 0.7326], ["O", 0.9741, 0.2128, 0.734], ["Ga", 0.2161, 0.5633, 0.7018], ["O", 0.9914, 0.0071, 0.9626], ["O", 0.7451, 0.2089, 0.9082], ["O", 0.4464, 0.4156, 0.8469], ["O", 0.7269, 0.1585, 0.826], ["Ga", 0.8138, 0.6362, 0.8857], ["Sr", 0.4456, 0.8417, 0.7565], ["Ga", 0.5289, 0.0719, 0.8269], ["O", 0.0747, 0.3385, 0.788], ["Ga", 0.0769, 0.1751, 0.8849], ["O", 0.4804, 0.1713, 0.8508], ["O", 0.2174, 0.9842, 0.6871], ["O", 0.5727, 0.3779, 0.7713], ["Ga", 0.1008, 0.7078, 0.7647], ["O", 0.6619, 0.3333, 0.6309], ["O", 0.6866, 0.6542, 0.911], ["Ga", 0.4813, 0.5655, 0.8245], ["O", 0.5113, 0.0172, 0.6293], ["O", 0.1695, 0.8204, 0.6339], ["O", 0.5778, 0.8603, 0.7111], ["Sr", 0.7928, 0.5175, 0.7403], ["O", 0.5816, 0.8968, 0.9126], ["O", 0.1796, 0.3124, 0.6329], ["Ga", 0.8031, 0.784, 0.94], ["O", 0.662, 0.3306, 0.9591], ["Ga", 0.2851, 0.1984, 0.714], ["Ga", 0.1709, 0.8374, 0.7107], ["Sr", 0.8773, 0.6381, 0.818], ["O", 0.3802, 0.8943, 0.8375], ["O", 0.1353, 0.8185, 0.9621], ["O", 0.7401, 0.965, 0.8665], ["Sr", 0.535, 0.7144, 0.88], ["O", 0.5659, 0.1353, 0.6806], ["O", 0.3864, 0.4918, 0.7919], ["O", 0.3098, 0.5487, 0.9191], ["O", 0.8139, 0.6472, 0.9625], ["Ga", 0.1376, 0.3537, 0.7506], ["O", 0.2724, 0.015, 0.9124], ["O", 0.8257, 0.5235, 0.9158], ["Sr", 0.4791, 0.8663, 0.6666], ["O", 0.0731, 0.8273, 0.7885], ["O", 0.0904, 0.5774, 0.8346], ["O", 0.5724, 0.596, 0.7378], ["Ga", 0.3305, 0.1871, 0.8985], ["O", 0.1858, 0.5315, 0.7382], ["O", 0.6675, 0.6784, 0.6829], ["O", 0.2565, 0.8841, 0.7464], ["O", 0.7832, 0.4459, 0.6866], ["O", 0.5545, 0.0249, 0.9623], ["O", 0.357, 0.7254, 0.9623], ["Ga", 0.5732, 0.2489, 0.7096], ["Ga", 0.4652, 0.1865, 0.7708], ["Ga", 0.9853, 0.6642, 0.9379], ["O", 0.9327, 0.102, 0.9119], ["Ga", 0.7441, 0.0479, 0.8992], ["O", 0.116, 0.6641, 0.9102], ["Ga", 0.2915, 0.479, 0.6504], ["Ga", 0.1741, 0.9825, 0.7674]]}, "definitions": "The barrier for holes is the channel's valence edge less the insulator's, and that for electrons is the insulator's conduction edge less the channel's. By our own rule, the glass's valence edge passes over one filled level for every 20 anions, which in oxides usually puts it 0.2 to 0.7 eV under the highest, and with nitrogen can put it further. Its conduction edge passes over up to as many empty levels that are spread over fewer than ten atoms.", "run_times": ["r²SCAN and HSE06 on the channel's crystal (4 atoms): 11 s on 16 vCPUs (Intel Xeon).", "melt, quench and vibrations of the glass with PET-MAD, 6 runs (120 atoms): 3,420 to 3,560 s each on 4 vCPUs (AMD EPYC).", "r²SCAN relaxation of the glass in the DFT code, 6 runs (120 atoms): 211 to 1,237 s each on 16 vCPUs (AMD EPYC).", "levels of the glass in the DFT code, once with HSE06 and twice with dielectric-dependent PBE0, 6 runs (120 atoms): 498 to 1,607 s each on 16 vCPUs (AMD EPYC, Intel Xeon).", "melt and quench of the insulator on the channel with PET-MAD, 10 runs (297 atoms): 1,267 to 2,185 s each on 16 vCPUs (AMD EPYC).", "r²SCAN relaxation of the stack in the DFT code, 10 runs (387 atoms): 347 to 1,345 s each on 16 vCPUs (AMD EPYC, Intel Xeon)."]}